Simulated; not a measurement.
{"formula": "KCeGaS4", "space_group": "P2_1/m", "property": "spin–orbit splittings at the band edges", "method": {"name": "r²SCAN with spin–orbit coupling", "program": "dft", "known_error": "In our tests on 11 semiconductors with no atom heavier than tellurium, r²SCAN's split-off energies were typically 5% under the measured ones (in Carrier and Wei, arXiv:cond-mat/0403409), while its gaps are usually too narrow, and its spin splittings have had only one test against measurement (Sakano et al., arXiv:1205.3005)."}, "notes": ["The bands, and so the gap, were made self-consistent with spin–orbit coupling, with no atom moved.", "The crystal has an inversion, which with time reversal keeps every level twofold, so no band's spins are split.", "The remaining notes are on the crystal's structure and ground state.", "r²SCAN leaves the 4f electron of trivalent Ce at the Fermi level, which can make an insulator a metal. A partly filled 4f shell has several states in r²SCAN, and a calculation can end in one that is up to 0.1 eV per atom above the lowest."], "caution": "The crystal's structure or ground state is in some doubt; see the notes after the results.", "structure": {"cell": {"a": 6.483, "b": 6.508, "c": 8.616, "beta": 108.32}, "sites": [["K", "2e", 0.2468, 0.25, 0.4427], ["Ce", "2e", 0.2648, 0.25, 0.9429], ["Ga", "2e", 0.7257, 0.25, 0.8231], ["S", "2e", 0.9273, 0.25, 0.657], ["S", "2e", 0.9439, 0.25, 0.0855], ["S", "4f", 0.485, 0.5115, 0.7882]], "relaxed_in": "r²SCAN+rVV10", "starting_structure": "a calculated one from the Alexandria database"}, "values": {"r²SCAN_gap_without_the_coupling_eV": 0.48, "r²SCAN_gap_with_the_coupling_eV": 0.39, "valence_top_at": "Γ", "conduction_bottom_at": "Γ", "valence_spin_splitting_meV": 0, "valence_spin_splitting_coefficient_α_eV_Å": 0, "conduction_spin_splitting_meV": 0, "conduction_spin_splitting_coefficient_α_eV_Å": 0}, "ground_state": {"method": "r²SCAN+rVV10", "program": "dft", "energy_above_hull_meV_per_atom": 79, "magnetic_order": "none"}, "notes_on_the_results": {"notes": ["Without the coupling, neither edge is a threefold level that lies clear of the other bands, so no split-off energy is given.", "The remaining notes are on the crystal's structure and ground state.", "In r²SCAN+rVV10, a gap as narrow as this crystal's is often half the real one, or less.", "Its Ce comes out tetravalent, with no moment, which is doubtful in a compound without N, O, F or Cl: in our tests Ce was trivalent in all 30 such compounds that had a gap and a measured structure, though most of their formulas ask for that. So the real crystal, if it exists, may have moments on Ce, and then a narrower gap or none, whatever the method's usual error."]}, "run_times": {"this_property": ["r²SCAN single point (14 atoms, 30 k-points): 14 s on 4 vCPUs (Intel Xeon).", "r²SCAN single point (14 atoms, 120 k-points): 15 s on 16 vCPUs (Intel Xeon).", "r²SCAN single point with band energies, 2 runs (14 atoms, 72 k-points): 4 s (bands at 20 k-points) and 17 s (bands at 129 k-points) on 16 vCPUs.", "r²SCAN+SOC single point with band energies (14 atoms, 48 k-points, with a search for the band edges over many further k-points): 9 s on 16 vCPUs (AMD EPYC).", "Together these used 13 vCPU-minutes."]}}